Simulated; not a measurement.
{"formula": "La5Au4Ga", "space_group": "P4/mmm", "property": "plasma frequency and Fermi velocity", "method": {"name": "r²SCAN", "program": "The DFT code and BoltzTraP2 26.3.1", "known_error": "In our tests on 28 metals, its plasma frequencies missed the measured ones by 13% in the median and were mostly too high, most of all in the magnets Fe and FeSn, at 1.7 and 2.6 times the measured."}, "notes": ["BoltzTraP2 interpolated the bands from 220 irreducible k-points. The sums over the Fermi surface are at 300 K, without spin–orbit coupling. The plasma frequency is Drude's, unscreened. All electrons are taken to have one mean free path λ, which isn't calculated. Correlations that make electrons heavier are left out."], "values": {"plasma_frequency_eV": 4.02, "rms_fermi_velocity_1e5_m_per_s": 4.98, "resistivity_times_mean_free_path_1e-16_ohm_m2": 16.6, "lowest_plasma_frequency_eV": 3.35, "highest_plasma_frequency_eV": 4.31, "resistivity_times_mean_free_path_along_best_axis_1e-16_ohm_m2": 15.0, "resistivity_times_mean_free_path_along_worst_axis_1e-16_ohm_m2": 21.1}, "structure": {"cell": {"a": 3.763, "c": 18.967}, "sites": [["La", "1a", 0, 0, 0], ["La", "2g", 0, 0, 0.2], ["La", "2g", 0, 0, 0.3997], ["Au", "2h", 0.5, 0.5, 0.0992], ["Au", "2h", 0.5, 0.5, 0.2985], ["Ga", "1d", 0.5, 0.5, 0.5]], "relaxed_in": "r²SCAN", "starting_structure": "a calculated one from the Alexandria database"}, "ground_state": {"method": "r²SCAN", "program": "dft", "energy_above_hull_meV_per_atom": 62, "magnetic_order": "none"}, "notes_on_the_results": {"notes": ["The plasma frequency is 4.31 eV in the ab plane and 3.35 along c, with a root mean square of 4.02. On their own k-mesh, these sums have 0.67 states per eV and atom at the Fermi level.", "The resistivity times λ is 15.0 × 10⁻¹⁶ Ω m² in the ab plane and 21.1 along c, with a harmonic mean of 16.6."]}, "run_times": {"this_property": ["r²SCAN single point with band energies (10 atoms, 256 k-points, bands at 44 k-points): 25 s on 4 vCPUs (AMD EPYC).", "r²SCAN single point with band energies, 4 runs (10 atoms, 256 k-points): from 15 s (bands at 100 k-points) to 28 s (bands at 320 k-points) on 16 vCPUs (AMD EPYC), summing to 83 s.", "BoltzTraP2, band interpolation and Boltzmann transport, 3 runs (10 atoms, 11 bands): from 5 s (44 irreducible k-points) to 6 s (220 irreducible k-points) on 4 vCPUs (AMD EPYC), summing to 16 s.", "Together these used 25 vCPU-minutes."]}}